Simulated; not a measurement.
{"film": "Ni", "face": "Ni(111)", "precursor": "Ni(CH2CHCH2)Cp", "co_reactants": ["O2", "H2"], "abbreviations": {"CpH": "cyclopentadiene, C5H6", "Cp": "cyclopentadienyl, C5H5"}, "about": "A calculated cycle of thermal atomic layer deposition (ALD), in growth on one face of the film itself, so it says nothing of nucleation on another material. Its values are calculated, and use a measurement only where they say so. The precursor and the process may never have been tried, and volatility wasn't calculated. * marks an adsorbed species, (g) a gas and (s) a solid. Formulas show which atoms are joined, and no multiple bonds.", "caveat": "In rev-vdW-DF2's tests of this slab with Cl, CO and an adatom, a finer k-mesh than the energies' moved an energy of adsorption by up to 0.01 eV (0.8%), a wider cell (where the site was the same) by 0.007 eV (0.4%), and more held layers by 0.01 eV (0.6%), where the percentages are of those energies' mean size. r²SCAN+rVV10 makes the clean slab a stronger magnet than rev-vdW-DF2 does (0.81 μB an atom against 0.65), and can stand apart on it: counted from CH₄ and H₂, it puts a C atom 0.48 eV higher, against at most 0.13 on the pure metals without spin.", "series": ["Thermal ALD on Ni(111) with O2 and then H2, in which the metal's precursor changes", "Thermal ALD on Ni(111) from Ni(CH2CHCH2)Cp, in which the co-reactant changes", "Thermal ALD from Ni(CH2CHCH2)Cp and O2 and then H2, in which the film or its face changes"], "conditions": "Ni(CH2CHCH2)Cp at 10 Pa for 2 s, then O2 at 100 Pa for 10 s, then H2 at 100 Pa for 10 s, each followed by 5 s in vacuum.", "method": {"slab": "The slab was cut from the crystal at rev-vdW-DF2's lattice (a = 3.497 Å), and is 6.1 Å thick, with its lowest 50% of atoms held. It's a magnet in rev-vdW-DF2, with up to 0.7 μB on an atom, and the learned potentials that proposed its structures take no spin.", "dft": "Plane-wave PAW DFT in our DFT code. Each adsorbed fragment and each step was calculated alone on a slab about 11 to 14 Å wide. Learned potentials proposed poses and paths, and rev-vdW-DF2 gave the structures and the adsorbates' harmonic vibrations. r²SCAN+rVV10, optB88-vdW and RPBE are single points on those. optB88-vdW is close kin to rev-vdW-DF2, so their agreement shows little. RPBE has no dispersion, and can leave a molecule unbound on those structures, which acts as a false barrier to its landing, so its kinetics means little for bulky precursors.", "network": "The steps were listed by rule: the loss of each ligand, the scissions of small fragments, chosen transfers of H and of ligands, and the ways to volatile products. A step outside that list may be faster. A metal complex or silane that any of our cycles doses is taken only in the pose in which it lands, even where a step makes it on the face. Some have a form that is lower by 0.2 to about 2 eV, so such a step can be far too slow. A larger ligand breaks down only by the one or two routes that a rough search with the learned potential PET-MAD found easiest, and takes H in one order. That choice matters: for one Ru precursor, adding other cycles' carbon fragments cut the growth 7 to 600 times, and the precursor's own deposition thousands of times.", "rates": "Harmonic transition-state theory, on the adsorbates' own modes less a saddle's lowest, with those under 50 cm⁻¹ raised to that, and ideal gases with their full entropy. There's no tunnelling, and equivalent paths count once. Diffusion and a molecule's landing in its adsorbed state are assumed to have no barrier. An atom joins or leaves a solid, with no barrier, as a bare adatom. On a flat face a lone one usually lies well above the solid, so the last ligand may leave more easily at a real step or island. A metal atom can also do so with one of the face's O, as at a kink, and in a further run with one halogen. Either can give etching, which may or may not be real. Where DFT's layers of a compound film's own elements, or of Al or Zn, gather into islands, atoms also pass straight between those and the solids, which can speed etching as well as growth, though a step's values are a lone adatom's. Other atoms first have to leave theirs.", "simulation": "Our own mean-field rate equations, with 15 sites a nm² and nothing fitted to measurements, ran from the clean face for up to 100 cycles. Residues can go on building up for thousands, so even a growth that isn't marked as still changing may later fall, or stop. By-products never return, one with a metal, Si or B but no C or H leaves no faster than its vapour pressure in that functional allows (where it isn't also a reactant, and the calculated solids and 100 Pa of O2 can make it up; RPBE's is often many powers of ten above the others', and can give false etching), and the face keeps its structure. In a cycle, residues stay on top and block the face, and a solid that their chemical potentials favour is only noted. The precursor was also run by itself, on the steps that all its cycles on this face share, and once more with its metal's carbides, nitrides, oxides and phosphides free to grow and one atomic layer of the film within reach. Any carbon of its own can also become graphite, with no barrier, in a third such run, and in no other. In those three its own O, and its N except on a nitride, are crowded as its other fragments are. No other solid has a surface of its own, so the model can miss the growth of an oxide that ends a real window. The cycles ended sooner only where they repeated exactly, or were very slow to integrate. Any others are marked as still changing if their deposit varied by over 5% plus 0.005 atoms a nm² in the last 30, unless they swing. A swing's mean can depend on the time steps. Bare foreign adatoms that are under 1e-20 a site name no solid, unless the face also holds islands of them, or bare carbon chains.", "crowding": "A fragment's binding weakens as in DFT's layers of it, or of one with the same two or more atoms other than H, and steeply beyond the densest, which a small cell can make too sharp for a large ligand. Any other, and NH3, is raised by the layer's spreading pressure times its van der Waals footprint, and if it's volatile by at most its binding. Any attraction in DFT's layers is left out, unless single atoms gather into islands. A gas with a calculated vapour pressure counts as volatile above 1e-4 Pa, a sharp switch that can itself start or stop the growth. Only this cycle's own layers lend their curves, so another cycle on this face may crowd the same fragment differently. A molecule that may lie on top of the layer takes almost no room, so one that evaporates slowly can pile up past a layer. A metal complex's saddle is raised as its reactants are, and any other by the mean of its two sides. There are no hydrogen bonds between unlike species, so NH3 and H2O are hindered too much. In 5678 of our rev-vdW-DF2 calculations of a fragment or a saddle in a layer of another, made after this rule was chosen, the mean rise was 0.52 eV, and 0.80 eV by this rule, whose mean error was 0.50 eV (77% of the rises' mean size). 40% of those layers were of O, CO, Cl or F, and 75% on pure metals. A full layer can jam, since a step's products need their whole size in it, which can give a false lack of growth. Growth can be very sensitive to those sizes: making one residue 7% smaller cut one cycle's a hundredfold, and giving fragments that differ only in H their own sizes, in place of one, moved some onsets by over 200 K, in several functionals alike. The model also assumes that H crowds only H, that bare metal atoms crowd only each other, that a co-reactant's own O, N, halogen, Si, B, Al or Zn species crowd only each other (but for O beside a halide or oxide precursor), and that all the rest crowd each other. In DFT's layers those groups do crowd each other. The assumption stands in for a real layer's defects and for reactions on top of it, so the groups' amounts can add up to more than a real face holds. One further run has a single group. Where a layer was calculated in two cells, and its lone fragment binds more strongly in the wider one than in the narrower, that gain is left out, as is any smaller repulsion."}, "checks_against_measurements": ["This model missed our pass mark against published processes (70% of each outcome right, and temperatures within 50 K, better than guessing their median and 75% in order). So did an earlier version, whose cases guided its changes. It ran at its own doses, on flat faces, and is fitted to no case, but wasn't built blind to any. Growth counted, self-limited or not, at any temperature that the paper tried, unless one foreign solid stayed favoured. The figures are rev-vdW-DF2's. Its new cases are too few for a pass. Of 6 processes that grew the metal, it grew it in 3, but all of those are just old cases with one more dose. In 6 that grew an oxide or a nitride, it grew no metal, but nothing else either. For 7 precursors, its temperatures of decomposition were a mean 219 K from the published ones (42% of the absolute temperature; +162 K with its sign), or 120 K (23%; +40 K) if their carbon can become graphite, against 85 K for guessing their median. Many of the published ones are only upper bounds, and one is disputed. On the old cases, which are no test of the changes, it grew the metal in 19 of the 24 that did (RPBE in 4, and rev-vdW-DF2 in 2 if every adsorbate crowds every other), and wrongly in 3 of the 11 that didn't. It was off by 78 K (16%; +58 K) in 18 lowest reported temperatures of growth, against 47 K for guessing, and by 267 K (50%; +255 K) in 8 of decomposition, or 126 K (24%; +37 K) with graphite, against 86 K. Temperatures outside 50 to 650 °C count as those ends, and without graphite 9 of the 15 precursors didn't decompose below 650 °C. Most of the processes that grew the metal burn the ligands of Ru, Rh or Ir, and none confirms the model's growth from a chloride, or of a silicide or an aluminide.", "The model also missed our pass mark on published processes for Co, Cu, Ni, Pt, W and four nitrides, with no silicide or aluminide among them. They were listed beforehand, but the model was then changed after runs on closely related cycles, and a few weren't calculated. In rev-vdW-DF2 it grew the metal in 13 of 15 that did (7 if every adsorbate crowds every other, and 4 in RPBE), though two of those were only a Cu precursor's own decomposition. The count stayed at 13 until more of nitrogen's steps were added, which made it 14, but that came after these results had been seen, so the gain is no test. It grew the metal in just 2 of 12 more that had been set aside as poorer tests. It grew a conducting nitride in 2 of 10 that did, and only from 450 °C. Of 28 that gave an oxide, another nitride or nothing, it wrongly grew the conductor in 11 (4 with that crowding), and nothing in 14. With O₂ or O₃ as the only co-reactant, all 12 processes of Co, Cu, Ni and W really gave oxides, but it gave the metal in 7. It was off by a mean 122 K (23% of the absolute temperature; +89 K with its sign) in 11 lowest reported temperatures of growth, most of all on the nitrides, against 79 K for guessing their median. In 11 temperatures of decomposition, many only bounds and none on Cu or Ni, it was off by 264 K (51%; +264 K), or 135 K (26%; +84 K) with graphite, against 66 K. Those figures count as 650 °C the 2 that didn't grow below that, and the 7 that didn't decompose (1 with graphite).", "Against the tabulated enthalpies of 26 whole reactions of 12 precursors (halides, carbonyls and RuO₄), for each molecule of precursor, the mean absolute error was 1.57 eV (47% of the mean size) in rev-vdW-DF2, 1.59 (47%) in r²SCAN+rVV10, 1.94 (57%) in optB88-vdW and 1.76 (52%) in RPBE. Every one was too far uphill in every method, so the methods' spread doesn't show this error. VASP repeated three of them in all but RPBE, and was a further 0.05 to 0.36 eV uphill (2% to 13% of the error). In rev-vdW-DF2, 93 differences between them of over 0.3 eV (5.1 on average) were 15% off, and 95% had the right sign. So rev-vdW-DF2 missed our pass mark (0.5 eV and 15%). For 3 that burn two precursors' ligands, the mean absolute error was 5.53 eV (8.9% of the mean size) in rev-vdW-DF2, 4.46 (7.1%) in r²SCAN+rVV10, 5.67 (9.1%) in optB88-vdW and 4.88 (7.8%) in RPBE. So rev-vdW-DF2 missed our pass mark (the same).", "Against 15 barriers of small molecules on Ru, Rh, Ir and NiAl, derived from measurements (three are those of functionals that match molecular beams, one of them RPBE), the mean absolute error was 0.41 eV (46% of the mean size) in rev-vdW-DF2, 0.50 (55%) in r²SCAN+rVV10, 0.35 (39%) in optB88-vdW and 0.16 (18%) in RPBE. On average rev-vdW-DF2 put the 7 from the gas 0.56 eV (77%) too low, the 5 splittings on the surface 0.29 eV (31%) too low and the 3 recombinations 0.28 eV (22%) too high. In rev-vdW-DF2, 29 differences between them of over 0.2 eV (0.87 on average) were 58% off, and 86% had the right sign. So rev-vdW-DF2 missed our pass mark (0.2 eV and 25%, with differences under 50% off and 85% right in sign). RPBE met it. Trends between faces are barely tested. No measured case had a halogen, a precursor or a large ligand, or was on Mo or a silicide.", "Against 9 binding energies of H, O and small molecules on Ru, Rh and Ir, derived from measurements, the mean absolute error was 0.33 eV (29% of the mean size) in rev-vdW-DF2, 0.49 (43%) in r²SCAN+rVV10, 0.33 (29%) in optB88-vdW and 0.29 (25%) in RPBE. In rev-vdW-DF2, all of them were too strong. RPBE's error is mostly that of NH₃ and two alkanes, which it binds too weakly or not at all. In rev-vdW-DF2, 7 differences between them of over 0.2 eV (0.61 on average) were 25% off, and 100% had the right sign. So rev-vdW-DF2 missed our pass mark (0.2 eV and 25%, with differences under 50% off and 85% right in sign). Trends between faces are barely tested. No measured case had a halogen, a precursor or a large ligand, or was on Mo or a compound."], "this_network": {"fragments": 94, "steps": {"with a saddle": 165, "with no saddle on their lowest proposed path": 1, "with an estimated top": 7}, "layers": 13}, "how_steps_are_given": "Each functional's list is the reaction energy and the barrier (electronic, in eV), and log10 of the rate constant per second at 200, 300 and 400 °C. All are for the bare face, and count from reactants that lie apart, so crowding changes them. A rate is the constant times each reactant's coverage, and a landing's is for one site at its dose's pressure. The bonds and the prefactor are rev-vdW-DF2's, and the prefactor goes with the electronic barrier at 300 °C. The lists of fastest steps rank only scissions, chosen transfers and desorption, and not additions or most other reverse steps, which may be faster.", "cycle": {"simulation": "rev-vdW-DF2's at 300 °C", "outcome": "self-limited growth", "its last cycle's balance for each Ni atom, to two figures, without traces but with side reactions, which an endless supply of gas can make huge": "Ni(CH2CHCH2)Cp(g) + H2(g) + 11 O2(g) → Ni(s) + 8 CO2(g) + 6 H2O(g)", "route": "One closed route along that cycle's net flows, for one unit of Ni. Others run beside it, so its net reaction needn't be the balance. On balance this route takes up no H2.", "net": {"reaction": "Ni(CH2CHCH2)Cp(g) + 21/2 O2(g) → Ni(s) + 8 CO2(g) + 5 H2O(g)", "electronic energy, and free energy at 200, 300 and 400 °C with each gas at 1 bar, in eV": {"rev-vdW-DF2": [-44.87, -45.23, -45.38, -45.53], "r²SCAN+rVV10": [-44.48, -44.83, -44.98, -45.13], "optB88-vdW": [-44.91, -45.27, -45.41, -45.57], "RPBE": [-44.06, -44.42, -44.56, -44.71]}, "agreement": "The functionals agree on the sign at 300 °C, where they differ by up to 0.85 eV, or 2% of its mean size.", "by_other_methods": {"about": "Enthalpy at 298 K, partly from measurement. The gases and the solid's free atoms are in each method, in Gaussians, with rev-vdW-DF2's vibrations. The atoms condense by their elements' measured enthalpies of sublimation (CRC Handbook, 2000), and a compound forms from its elements in rev-vdW-DF2. It has no spin–orbit coupling, whose lowering of a heavy atom would put deposition further downhill. No rate or simulation uses it. Against the tabulated enthalpies of 12 reductions of gaseous halides and oxides by H₂, the mean absolute error was 0.46 eV (20% of the mean size) in ωB97M-V, 0.55 (23%) in ωB97M(2) and 0.35 (15%) in CCSD(T). So ωB97M-V missed our pass mark (0.5 eV and 15%). On the 26 reactions by which the slabs' methods were checked, the mean absolute error was 0.72 eV (21% of the mean size) in ωB97M-V, 0.85 (25%) in ωB97M(2) and 0.32 (9.4%) in CCSD(T). On the 3 that burn ligands, the mean absolute error was 1.68 eV (2.7% of the mean size) in ωB97M-V, 1.68 (2.7%) in ωB97M(2) and 0.32 (2.1%) in CCSD(T) (on the 1 that gave a value). No scored case had Rh or Ir. The double hybrid ωB97M(2) can break down on Ni and Co complexes: it gives 4.0 eV for Ni(CO)4 → Ni + 4 CO, over twice CCSD(T)'s 1.9. No scored case had Co.", "enthalpy_at_25_°C_eV": {"CCSD(T)": -47.02, "ωB97M-V": -47.22, "ωB97M(2)": -45.51}}}, "doses": [{"dose": "Ni(CH2CHCH2)Cp", "sum": "Ni(CH2CHCH2)Cp(g) → Ni(s) + CCHCCHC* + 3/4 CCHCHC* + 13/4 H2(g)", "steps": [{"step": "Ni(CH2CHCH2)Cp(g) → Ni(CH2CHCH2)(Cp)*", "rev-vdW-DF2": [-1.08, 0.0, 3.8, 3.8, 3.7], "r²SCAN+rVV10": [-1.18, 0.0, 3.8, 3.8, 3.7], "optB88-vdW": [-1.03, 0.0, 3.8, 3.8, 3.7], "RPBE": [0.55, 0.55, -6.0, -4.9, -4.1]}, {"step": "Ni(CH2CHCH2)(Cp)* → Ni(CH2CHCH2)* + (Cp)*", "rev-vdW-DF2": [-1.5, 8.1, 8.8, 9.3], "r²SCAN+rVV10": [-1.48, 0.52, 7.5, 8.3, 8.9], "optB88-vdW": [-1.55, 0.48, 8.0, 8.7, 9.2], "RPBE": [-1.3, 0.77, 4.9, 6.1, 7.0], "bonds_at_the_saddle": "Ni–C 1.99 Å", "log10_prefactor": 12.9}, {"step": "(Cp)* → CHCHCHCHCH*", "rev-vdW-DF2": [0.52, 0.9, 3.6, 5.2, 6.3], "r²SCAN+rVV10": [0.49, 0.91, 3.6, 5.1, 6.3], "optB88-vdW": [0.61, 0.97, 2.9, 4.6, 5.8], "RPBE": [0.7, 1.02, 2.4, 4.2, 5.4], "bonds_at_the_saddle": "C–C 2.04 Å", "log10_prefactor": 13.2}, {"step": "CHCHCHCHCH* → CHCHCCHCH* + H*", "rev-vdW-DF2": [-0.2, 0.35, 10.6, 11.0, 11.4], "r²SCAN+rVV10": [-0.29, 0.24, 11.8, 12.1, 12.2], "optB88-vdW": [-0.19, 0.39, 10.2, 10.7, 11.1], "RPBE": [-0.16, 0.39, 10.1, 10.7, 11.1], "bonds_at_the_saddle": "C–H 1.65 Å", "log10_prefactor": 14.1}, {"step": "CHCHCCHCH* → CHCHCCHC* + H*", "rev-vdW-DF2": [0.1, 0.72, 6.6, 7.8, 8.6], "r²SCAN+rVV10": [0.14, 0.75, 6.3, 7.5, 8.4], "optB88-vdW": [0.15, 0.77, 6.0, 7.3, 8.2], "RPBE": [0.17, 0.8, 5.7, 7.0, 7.9], "bonds_at_the_saddle": "C–H 1.79 Å", "log10_prefactor": 14.1}, {"step": "CHCHCCHC* → CCHCCHC* + H*", "rev-vdW-DF2": [0.12, 0.75, 6.4, 7.6, 8.4], "r²SCAN+rVV10": [0.19, 0.8, 5.8, 7.1, 8.0], "optB88-vdW": [0.17, 0.81, 5.8, 7.1, 8.0], "RPBE": [0.2, 0.84, 5.4, 6.8, 7.8], "bonds_at_the_saddle": "C–H 1.80 Å", "log10_prefactor": 14.2}, {"step": "Ni(CH2CHCH2)* → Ni* + CH2CHCH2*", "rev-vdW-DF2": [0.11, 0.42, 7.8, 8.5, 9.0], "r²SCAN+rVV10": [-0.05, 0.32, 8.9, 9.4, 9.8], "optB88-vdW": [0.26, 0.46, 7.4, 8.1, 8.7], "RPBE": [0.72, 0.9, 2.7, 4.3, 5.4], "bonds_at_the_saddle": "Ni–C 2.65 Å", "log10_prefactor": 12.2}, {"step": "CH2CHCH2* → CH2CHCH* + H*", "rev-vdW-DF2": [0.0, 0.55, 8.3, 9.1, 9.7], "r²SCAN+rVV10": [0.01, 0.59, 7.9, 8.8, 9.4], "optB88-vdW": [0.04, 0.6, 7.8, 8.7, 9.4], "RPBE": [0.07, 0.62, 7.5, 8.5, 9.2], "bonds_at_the_saddle": "C–H 1.75 Å", "log10_prefactor": 14.0}, {"step": "CH2CHCH* → CHCHCH* + H*", "rev-vdW-DF2": [-0.13, 0.45, 9.5, 10.1, 10.6], "r²SCAN+rVV10": [-0.06, 0.5, 8.9, 9.7, 10.3], "optB88-vdW": [-0.11, 0.49, 9.0, 9.8, 10.3], "RPBE": [-0.05, 0.51, 8.8, 9.6, 10.2], "bonds_at_the_saddle": "C–H 1.70 Å", "log10_prefactor": 14.1}, {"step": "CHCHCH* → C2H2* + CH*", "rev-vdW-DF2": [-0.28, 0.75, 5.2, 6.6, 7.6], "r²SCAN+rVV10": [-0.17, 0.81, 4.7, 6.1, 7.1], "optB88-vdW": [-0.23, 0.83, 4.5, 6.0, 7.0], "RPBE": [-0.25, 0.81, 4.7, 6.1, 7.2], "bonds_at_the_saddle": "C–C 1.98 Å", "log10_prefactor": 13.2}, {"step": "2 CH* → C2H2*", "times": "1/2", "rev-vdW-DF2": [-0.32, 0.75, 5.0, 6.5, 7.4], "r²SCAN+rVV10": [-0.52, 0.66, 6.0, 7.3, 8.1], "optB88-vdW": [-0.28, 0.78, 4.6, 6.1, 7.2], "RPBE": [-0.31, 0.78, 4.7, 6.2, 7.2], "bonds_at_the_saddle": "C–C 1.90 Å", "log10_prefactor": 13.0}, {"step": "C2H2* → CHC* + H*", "times": "3/2", "rev-vdW-DF2": [0.31, 1.13, 2.9, 4.8, 6.1], "r²SCAN+rVV10": [0.29, 1.13, 2.9, 4.8, 6.2], "optB88-vdW": [0.34, 1.17, 2.4, 4.4, 5.8], "RPBE": [0.39, 1.24, 1.7, 3.9, 5.3], "bonds_at_the_saddle": "C–H 1.77 Å", "log10_prefactor": 14.7}, {"step": "2 CHC* → CCHCHC*", "times": "3/4", "rev-vdW-DF2": [-0.29, 1.1, 1.1, 3.2, 4.6], "r²SCAN+rVV10": [-0.21, 1.11, 1.0, 3.1, 4.5], "optB88-vdW": [-0.34, 1.11, 1.0, 3.1, 4.6], "RPBE": [-0.37, 1.12, 0.9, 3.0, 4.5], "bonds_at_the_saddle": "C–C 1.98 Å", "log10_prefactor": 12.8}, {"step": "2 H* → H2*, with no saddle by assumption", "times": "13/4", "note": "Many starts of H2* fell apart as they relaxed on the learned potential PET-MAD, so the simulation lets it split and rejoin with no saddle, beside any path that has one. DFT didn't test that.", "reaction_energy_eV": {"rev-vdW-DF2": 0.82, "r²SCAN+rVV10": 0.85, "optB88-vdW": 0.79, "RPBE": 0.76}}, {"step": "H2* → H2(g)", "times": "13/4", "rev-vdW-DF2": [0.26, 0.26, 11.8, 12.2, 12.4], "r²SCAN+rVV10": [0.35, 0.35, 10.9, 11.4, 11.7], "optB88-vdW": [0.2, 0.2, 12.5, 12.7, 12.9], "RPBE": [0.0, 0.0, 13.0, 13.1, 13.1], "log10_prefactor": 14.4}, {"step": "Ni* → Ni(s)", "reaction_energy_eV": {"rev-vdW-DF2": -1.17, "r²SCAN+rVV10": -1.26, "optB88-vdW": -1.11, "RPBE": -1.05}}]}, {"dose": "O2", "sum": "CCHCCHC* + 3/4 CCHCHC* + 21/2 O2(g) → 8 CO2(g) + 7/4 H2O(g) + 13/4 O*", "steps": [{"step": "CCHCCHC* → CCHC* + CHC*", "rev-vdW-DF2": [0.48, 1.47, -1.6, 1.1, 3.0], "r²SCAN+rVV10": [0.52, 1.54, -2.3, 0.5, 2.5], "optB88-vdW": [0.52, 1.48, -1.6, 1.1, 2.9], "RPBE": [0.51, 1.53, -2.2, 0.6, 2.6], "bonds_at_the_saddle": "C–C 2.15 Å", "log10_prefactor": 14.0}, {"step": "CCHC* → CHC* + C*", "rev-vdW-DF2": [0.23, 1.26, 0.3, 2.6, 4.2], "r²SCAN+rVV10": [0.21, 1.19, 1.1, 3.3, 4.8], "optB88-vdW": [0.25, 1.28, 0.1, 2.5, 4.1], "RPBE": [0.34, 1.33, -0.3, 2.1, 3.8], "bonds_at_the_saddle": "C–C 2.03 Å", "log10_prefactor": 13.8}, {"step": "O2(g) → O2*", "times": "21/2", "rev-vdW-DF2": [-1.67, 0.0, 5.2, 5.1, 5.1], "r²SCAN+rVV10": [-1.82, 0.0, 5.2, 5.1, 5.1], "optB88-vdW": [-1.73, 0.0, 5.2, 5.1, 5.1], "RPBE": [-0.91, 0.0, 5.2, 5.1, 5.1]}, {"step": "O2* → 2 O*, with no saddle by assumption", "times": "21/2", "note": "Many starts of O2* fell apart as they relaxed on the learned potential PET-MAD, so the simulation lets it split and rejoin with no saddle, beside any path that has one. DFT didn't test that.", "reaction_energy_eV": {"rev-vdW-DF2": -3.28, "r²SCAN+rVV10": -3.46, "optB88-vdW": -3.27, "RPBE": -3.09}}, {"step": "CCHCHC* + O* → CCHCHCO*", "times": "3/4", "rev-vdW-DF2": [0.28, 1.37, -0.8, 1.7, 3.5], "r²SCAN+rVV10": [0.48, 1.5, -2.2, 0.6, 2.5], "optB88-vdW": [0.19, 1.31, -0.2, 2.2, 3.9], "RPBE": [0.02, 1.25, 0.4, 2.7, 4.3], "bonds_at_the_saddle": "C–O 1.85 Å", "log10_prefactor": 13.7}, {"step": "CCHCHCO* → CHCHC* + CO*", "times": "3/4", "rev-vdW-DF2": [-0.67, 0.52, 8.0, 8.9, 9.5], "r²SCAN+rVV10": [-0.59, 0.46, 8.5, 9.4, 10.0], "optB88-vdW": [-0.57, 0.63, 6.8, 7.9, 8.7], "RPBE": [-0.63, 0.53, 7.8, 8.7, 9.4], "bonds_at_the_saddle": "C–C 1.81 Å", "log10_prefactor": 13.4}, {"step": "CHCHC* → CHC* + CH*", "times": "3/4", "rev-vdW-DF2": [-0.06, 0.92, 3.9, 5.5, 6.7], "r²SCAN+rVV10": [-0.06, 0.89, 4.2, 5.8, 6.9], "optB88-vdW": [-0.04, 0.97, 3.3, 5.1, 6.3], "RPBE": [-0.03, 0.97, 3.3, 5.1, 6.3], "bonds_at_the_saddle": "C–C 2.00 Å", "log10_prefactor": 13.6}, {"step": "CHC* + O* → CHCO*", "times": "11/4", "rev-vdW-DF2": [0.09, 1.81, -5.9, -2.6, -0.2], "r²SCAN+rVV10": [0.19, 1.97, -7.6, -4.0, -1.4], "optB88-vdW": [0.12, 1.82, -6.0, -2.7, -0.3], "RPBE": [-0.1, 1.78, -5.6, -2.3, 0.0], "bonds_at_the_saddle": "C–O 1.85 Å", "log10_prefactor": 13.3}, {"step": "CHCO* → CO* + CH*", "times": "11/4", "rev-vdW-DF2": [-0.83, 0.31, 10.2, 10.8, 11.2], "r²SCAN+rVV10": [-0.58, 0.49, 8.3, 9.2, 9.8], "optB88-vdW": [-0.88, 0.3, 10.3, 10.9, 11.2], "RPBE": [-0.91, 0.24, 10.9, 11.4, 11.7], "bonds_at_the_saddle": "C–C 1.80 Å", "log10_prefactor": 13.5}, {"step": "CH* + O* → HCO*", "times": "7/2", "rev-vdW-DF2": [0.52, 1.46, -2.2, 0.5, 2.4], "r²SCAN+rVV10": [0.6, 1.5, -2.7, 0.2, 2.1], "optB88-vdW": [0.49, 1.47, -2.3, 0.4, 2.4], "RPBE": [0.38, 1.47, -2.3, 0.5, 2.4], "bonds_at_the_saddle": "C–O 1.78 Å", "log10_prefactor": 13.4}, {"step": "HCO* → CO* + H*", "times": "7/2", "rev-vdW-DF2": [-1.26, 0.21, 11.3, 11.7, 11.9], "r²SCAN+rVV10": [-1.22, 0.16, 11.8, 12.1, 12.2], "optB88-vdW": [-1.21, 0.25, 10.9, 11.3, 11.6], "RPBE": [-1.31, 0.22, 11.2, 11.6, 11.8], "bonds_at_the_saddle": "C–H 1.17 Å", "log10_prefactor": 13.5}, {"step": "C* + O* → CO*", "rev-vdW-DF2": [-1.17, 1.65, -4.0, -1.0, 1.2], "r²SCAN+rVV10": [-1.05, 1.74, -5.0, -1.8, 0.5], "optB88-vdW": [-1.19, 1.65, -4.0, -1.0, 1.2], "RPBE": [-1.51, 1.6, -3.4, -0.5, 1.6], "bonds_at_the_saddle": "C–O 1.83 Å", "log10_prefactor": 13.6}, {"step": "CO* + O* → CO2*", "times": "8", "rev-vdW-DF2": [1.13, 1.62, -3.8, -0.8, 1.4], "r²SCAN+rVV10": [1.22, 1.52, -2.7, 0.1, 2.1], "optB88-vdW": [1.07, 1.62, -3.7, -0.7, 1.4], "RPBE": [0.49, 1.59, -3.4, -0.5, 1.6], "bonds_at_the_saddle": "O–C 1.59 Å", "log10_prefactor": 13.5}, {"step": "CO2* → CO2(g)", "times": "8", "rev-vdW-DF2": [0.15, 0.15, 12.5, 12.6, 12.7], "r²SCAN+rVV10": [0.22, 0.22, 11.8, 12.0, 12.2], "optB88-vdW": [0.21, 0.21, 11.9, 12.1, 12.3], "RPBE": [-0.08, 0.0, 13.0, 13.1, 13.1], "log10_prefactor": 14.0}, {"step": "H* + O* → OH*", "times": "7/2", "rev-vdW-DF2": [0.22, 1.25, 1.0, 3.3, 4.9], "r²SCAN+rVV10": [0.03, 1.3, 0.5, 2.9, 4.5], "optB88-vdW": [0.19, 1.28, 0.8, 3.1, 4.7], "RPBE": [0.18, 1.23, 1.3, 3.5, 5.1], "bonds_at_the_saddle": "O–H 1.32 Å", "log10_prefactor": 14.3}, {"step": "2 OH* → H2O* + O*", "times": "7/4", "rev-vdW-DF2": [0.25, 0.59, 7.3, 8.3, 9.1], "r²SCAN+rVV10": [0.7, 0.83, 4.8, 6.2, 7.3], "optB88-vdW": [0.26, 0.58, 7.4, 8.4, 9.1], "RPBE": [-0.01, 0.44, 8.9, 9.6, 10.2], "bonds_at_the_saddle": "O–H 1.65 Å, H–O 1.02 Å", "log10_prefactor": 13.5}, {"step": "H2O* → H2O(g)", "times": "7/4", "rev-vdW-DF2": [0.44, 0.44, 10.6, 11.2, 11.6], "r²SCAN+rVV10": [0.59, 0.59, 9.0, 9.9, 10.5], "optB88-vdW": [0.46, 0.46, 10.4, 11.0, 11.5], "RPBE": [0.05, 0.05, 13.0, 13.1, 13.1], "log10_prefactor": 15.1}]}, {"dose": "H2", "sum": "13/4 H2(g) + 13/4 O* → 13/4 H2O(g)", "steps": [{"step": "H2(g) → H2*", "times": "13/4", "rev-vdW-DF2": [-0.26, 0.0, 5.8, 5.7, 5.7], "r²SCAN+rVV10": [-0.35, 0.0, 5.8, 5.7, 5.7], "optB88-vdW": [-0.2, 0.0, 5.8, 5.7, 5.7], "RPBE": [0.0, 0.0, 4.2, 4.4, 4.5]}, {"step": "H2* → 2 H*, with no saddle by assumption", "times": "13/4", "note": "Many starts of H2* fell apart as they relaxed on the learned potential PET-MAD, so the simulation lets it split and rejoin with no saddle, beside any path that has one. DFT didn't test that.", "reaction_energy_eV": {"rev-vdW-DF2": -0.82, "r²SCAN+rVV10": -0.85, "optB88-vdW": -0.79, "RPBE": -0.76}}, {"step": "H* + O* → OH*", "times": "13/2", "values": "as above"}, {"step": "2 OH* → H2O* + O*", "times": "13/4", "values": "as above"}, {"step": "H2O* → H2O(g)", "times": "13/4", "values": "as above"}]}]}, "competing_reactions": {"fastest_steps_of_each_reactant_and_ligand": {"Ni(CH2CHCH2)(Cp)*": [{"step": "Ni(CH2CHCH2)(Cp)* + O* → Ni(CH2CHCH2)* + cyclo[CH(O)CHCHCHCH]*", "note": "Its top isn't a converged saddle, but is held where a learned potential's was.", "rev-vdW-DF2": [-0.42, 0.33, 8.7, 9.3, 9.7], "r²SCAN+rVV10": [-0.42, 0.27, 9.3, 9.8, 10.2], "optB88-vdW": [-0.49, 0.33, 8.7, 9.3, 9.7], "RPBE": [-0.23, 0.42, 7.7, 8.5, 9.0], "log10_prefactor": 12.2}, {"step": "Ni(CH2CHCH2)(Cp)* → Ni(cyclo[CCHCHCHCH])(CH2CHCH2)* + H*", "rev-vdW-DF2": [-1.73, 0.55, 8.1, 9.0, 9.6], "r²SCAN+rVV10": [-1.84, 0.5, 8.6, 9.3, 9.9], "optB88-vdW": [-1.71, 0.53, 8.3, 9.1, 9.7], "RPBE": [-1.18, 0.42, 9.5, 10.1, 10.6], "bonds_at_the_saddle": "C–H 1.65 Å", "log10_prefactor": 13.8}, {"step": "Ni(CH2CHCH2)(Cp)* → Ni(CH2CHCH2)* + (Cp)*", "values": "as above"}, {"step": "Ni(CH2CHCH2)(Cp)* → Ni(CH2CHCH2)Cp(g)", "rev-vdW-DF2": [1.08, 1.08, 5.5, 7.4, 8.8], "r²SCAN+rVV10": [1.18, 1.18, 4.4, 6.5, 8.0], "optB88-vdW": [1.03, 1.03, 6.1, 7.9, 9.1], "RPBE": [-0.55, 0.0, 13.0, 13.1, 13.1], "log10_prefactor": 16.9}], "O2*": [{"step": "O2* → 2 O*", "rev-vdW-DF2": [-3.28, 0.04, 12.4, 12.4, 12.5], "r²SCAN+rVV10": [-3.46, 0.01, 12.7, 12.7, 12.7], "optB88-vdW": [-3.27, 0.04, 12.3, 12.4, 12.4], "RPBE": [-3.09, 0.07, 12.0, 12.1, 12.2], "bonds_at_the_saddle": "O–O 1.51 Å", "log10_prefactor": 12.7}, {"step": "O2* → O2(g)", "rev-vdW-DF2": [1.67, 1.67, -0.8, 2.2, 4.2], "r²SCAN+rVV10": [1.82, 1.82, -2.5, 0.8, 3.1], "optB88-vdW": [1.73, 1.73, -1.4, 1.7, 3.8], "RPBE": [0.91, 0.91, 7.3, 8.9, 10.0], "log10_prefactor": 16.9}], "H2*": [{"step": "H2* → 2 H*", "rev-vdW-DF2": [-0.82, 0.07, 13.0, 13.1, 13.1], "r²SCAN+rVV10": [-0.85, 0.07, 13.0, 13.1, 13.1], "optB88-vdW": [-0.79, 0.1, 12.8, 12.9, 12.9], "RPBE": [-0.76, 0.09, 12.9, 13.0, 13.0], "bonds_at_the_saddle": "H–H 1.13 Å", "log10_prefactor": 13.7}, {"step": "H2* → H2(g)", "values": "as above"}], "CH2CHCH2*": [{"step": "CH2CHCH2* → CH2CHCH* + H*", "values": "as above"}, {"step": "CH2CHCH2* + O* → CH2CHCH* + OH*", "rev-vdW-DF2": [0.22, 1.23, 1.1, 3.2, 4.7], "r²SCAN+rVV10": [0.05, 1.14, 2.0, 3.9, 5.3], "optB88-vdW": [0.23, 1.28, 0.6, 2.7, 4.3], "RPBE": [0.25, 1.26, 0.8, 2.9, 4.4], "bonds_at_the_saddle": "C–H 1.44 Å, H–O 1.28 Å", "log10_prefactor": 14.0}], "(Cp)*": [{"step": "(Cp)* → CHCHCHCHCH*", "values": "as above"}, {"step": "(Cp)* → cyclo[CCHCHCHCH]* + H*", "rev-vdW-DF2": [0.67, 1.19, 2.2, 4.2, 5.6], "r²SCAN+rVV10": [0.68, 1.25, 1.6, 3.7, 5.1], "optB88-vdW": [0.72, 1.24, 1.6, 3.7, 5.2], "RPBE": [0.74, 1.28, 1.2, 3.4, 4.9], "bonds_at_the_saddle": "C–H 1.89 Å", "log10_prefactor": 14.7}, {"step": "(Cp)* + O* → cyclo[CCHCHCHCH]* + OH*", "rev-vdW-DF2": [0.9, 1.54, -1.9, 0.7, 2.5], "r²SCAN+rVV10": [0.72, 1.34, 0.2, 2.5, 4.0], "optB88-vdW": [0.9, 1.58, -2.4, 0.3, 2.2], "RPBE": [0.92, 1.59, -2.5, 0.2, 2.2], "bonds_at_the_saddle": "C–H 1.52 Å, H–O 1.18 Å", "log10_prefactor": 14.2}]}, "the_precursor_alone": {"about": "One dose and purge of the precursor on the clean face at 400 °C, in rev-vdW-DF2's simulation.", "gases_given_off_less_taken_up_per_nm2": {"H2(g)": 6.8, "Ni(CH2CHCH2)Cp(g)": -2.2, "C2H2(g)": 0.0097}, "left_on_each_nm2": {"CCHCHC*": 2.3, "CCHCCHC*": 0.99, "CHCCHC*": 0.78}, "one_of_its_routes": "Ni(CH2CHCH2)Cp(g) → Ni(s) + 2 CCHCHC* + 3 H2(g)", "steps": [{"step": "Ni(CH2CHCH2)Cp(g) → Ni(CH2CHCH2)(Cp)*", "values": "as above"}, {"step": "Ni(CH2CHCH2)(Cp)* → Ni(cyclo[CCHCHCHCH])(CH2CHCH2)* + H*", "values": "as above"}, {"step": "Ni(cyclo[CCHCHCHCH])(CH2CHCH2)* → Ni(CH2CHCH2)* + cyclo[CCHCHCHCH]*", "note": "Its lowest proposed path only rose, with no saddle, so the barrier is a lower bound for that path.", "rev-vdW-DF2": [0.91, 0.91, 4.4, 6.0, 7.1], "r²SCAN+rVV10": [1.04, 1.04, 3.0, 5.0, 6.4], "optB88-vdW": [0.88, 0.88, 4.7, 6.4, 7.4], "RPBE": [0.62, 0.69, 6.1, 7.3, 8.2], "log10_prefactor": 14.0}, {"step": "cyclo[CCHCHCHCH]* → CHCHCHCHC*", "rev-vdW-DF2": [-0.25, 0.58, 7.0, 8.0, 8.7], "r²SCAN+rVV10": [-0.37, 0.61, 6.7, 7.7, 8.5], "optB88-vdW": [-0.23, 0.65, 6.2, 7.4, 8.2], "RPBE": [-0.17, 0.7, 5.7, 6.9, 7.8], "bonds_at_the_saddle": "C–C 1.92 Å", "log10_prefactor": 13.1}, {"step": "CHCHCHCHC* → CHCCHCHC* + H*", "rev-vdW-DF2": [-0.28, 0.75, 6.7, 7.9, 8.8], "r²SCAN+rVV10": [-0.09, 0.98, 4.2, 5.9, 7.0], "optB88-vdW": [-0.24, 0.76, 6.6, 7.8, 8.6], "RPBE": [-0.29, 0.72, 7.0, 8.2, 9.0], "bonds_at_the_saddle": "C–H 1.52 Å", "log10_prefactor": 14.5}, {"step": "CHCCHCHC* → CCHCHC* + CH*", "rev-vdW-DF2": [0.39, 1.11, 1.4, 3.4, 4.8], "r²SCAN+rVV10": [0.41, 1.06, 1.9, 3.8, 5.2], "optB88-vdW": [0.43, 1.18, 0.7, 2.8, 4.3], "RPBE": [0.55, 1.32, -0.8, 1.6, 3.3], "bonds_at_the_saddle": "C–C 1.93 Å", "log10_prefactor": 13.2}, {"step": "Ni(CH2CHCH2)* → Ni* + CH2CHCH2*", "values": "as above"}, {"step": "CH2CHCH2* → CH2CHCH* + H*", "values": "as above"}, {"step": "CH2CHCH* → CHCHCH* + H*", "values": "as above"}, {"step": "CHCHCH* → C2H2* + CH*", "values": "as above"}, {"step": "2 CH* → C2H2*", "values": "as above"}, {"step": "C2H2* → CHC* + H*", "times": "2", "values": "as above"}, {"step": "2 CHC* → CCHCHC*", "values": "as above"}, {"step": "2 H* → H2*, with no saddle by assumption", "times": "3", "values": "as above"}, {"step": "H2* → H2(g)", "times": "3", "values": "as above"}, {"step": "Ni* → Ni(s)", "values": "as above"}]}, "by_thermodynamics": {"about": "Each reactant's most favourable overall reaction by itself or with the film, whatever its rate, among the calculated solids and this network's gases, by rev-vdW-DF2's free energy at 300 °C.", "Ni(CH2CHCH2)Cp": {"reaction": "Ni(CH2CHCH2)Cp(g) → Ni(s) + 11/2 C(s) + 5/2 CH4(g)", "electronic energy, and free energy at 200, 300 and 400 °C with each gas at 1 bar, in eV": {"rev-vdW-DF2": [-4.39, -5.11, -5.25, -5.38], "r²SCAN+rVV10": [-4.53, -5.25, -5.39, -5.52], "optB88-vdW": [-4.5, -5.22, -5.36, -5.49], "RPBE": [-3.59, -4.31, -4.45, -4.57]}, "agreement": "The functionals agree on the sign at 300 °C, where they differ by up to 0.94 eV, or 18% of its mean size."}, "O2": {"reaction": "2 Ni(s) + O2(g) → 2 NiO(s)", "electronic energy, and free energy at 200, 300 and 400 °C with each gas at 1 bar, in eV": {"rev-vdW-DF2": [-2.99, -2.14, -1.96, -1.79], "r²SCAN+rVV10": [-5.02, -4.16, -3.99, -3.82], "optB88-vdW": [-3.4, -2.54, -2.37, -2.2], "RPBE": [-2.08, -1.22, -1.05, -0.88]}, "agreement": "The functionals agree on the sign at 300 °C, where they differ by up to 2.94 eV, or 126% of its mean size."}, "H2": "none"}, "decomposition_in_the_gas": {"method": "Single points in Gaussian bases in our DFT code, on PBE0-D3(BJ) structures, for the single steps that a search with the learned potential OrbMol-v2 found likeliest. Saddles have transition-state theory's rates, and bonds that break without one a ceiling, from rejoining at every collision. The rates are for 10 Pa of the vapour in 100 Pa of N2, and are forward ones alone, so less is lost where the products rejoin. Surfaces, chains and routes of several steps aren't counted, and can be far faster. Against 5 measured rates of silanes' and aluminium alkyls' eliminations at high pressure, the rates were off by a mean factor of 18.1 in ωB97M-V, 19.8 in PBE0-D3(BJ) and 86.0 in r²SCAN-D4. As free-energy barriers, in ωB97M-V, 8 differences between them of over 0.2 eV (0.68 on average) were 29% off, and 100% had the right sign. So ωB97M-V missed our pass mark (tenfold, with differences under 50% off and 85% right in sign). No transition metal's rate was checked, nor the slowing at low pressure. These rates aren't in the simulation.", "Ni(CH2CHCH2)Cp": {"fastest_at_400_°C": "Ni(CH2CHCH2)Cp → NiHCp + CH2CCH2", "doubts": ["Some of these results are doubtful; see the notes after them."], "log10 of a ceiling on the calculated channels' forward rate per second at 200, 300 and 400 °C": {"ωB97M-V": [-7.3, -2.6, 0.7], "PBE0-D3(BJ)": [-8.6, -3.6, -0.2], "r²SCAN-D4": [-12.4, -6.8, -2.9], "ωB97M(2)": [-23.1, -15.6, -10.4], "CCSD(T)": [-15.0, -8.9, -4.7]}, "notes_on_the_results": {"doubts": ["The fastest channel, Ni(CH2CHCH2)Cp → NiHCp + CH2CCH2, needs a change of spin, so its real rate may be lower by many powers of ten.", "ωB97M-V's energy of Ni(CH2CHCH2)Cp → NiHCp + CH2CCH2 is 70 kJ/mol below CCSD(T)'s 337 (both electronic), so the main value is unsure.", "The energy of Ni(CH2CHCH2)Cp → NiHCp + CH2CCH2 by ωB97M(2) lies 97 kJ/mol outside the other functionals' 267 to 313 (all electronic). Either side may be wrong."]}}, "O2": {"fastest_at_400_°C": "O2 → 2 O", "log10 of a ceiling on the calculated channels' forward rate per second at 200, 300 and 400 °C": {"ωB97M-V": [-48.3, -38.7, -32.0], "PBE0-D3(BJ)": [-49.1, -39.4, -32.5], "r²SCAN-D4": [-51.4, -41.2, -34.1], "ωB97M(2)": [-47.9, -38.4, -31.7], "CCSD(T)": [-45.8, -36.6, -30.2]}}, "H2": {"fastest_at_400_°C": "H2 → 2 H", "log10 of a ceiling on the calculated channels' forward rate per second at 200, 300 and 400 °C": {"ωB97M-V": [-39.8, -31.6, -25.8], "PBE0-D3(BJ)": [-38.0, -30.1, -24.5], "r²SCAN-D4": [-39.4, -31.3, -25.6], "ωB97M(2)": [-39.8, -31.6, -25.8], "CCSD(T)": [-40.2, -31.9, -26.1]}}}}, "simulated_growth": {"about": "Simulated every 25 °C. Growth is the metal's atoms a nm² in the last cycle, and counts from 0.15. It's unlimited, as in chemical vapour deposition, if it's over 30 or if a dose of the precursor by itself still deposits over a quarter as much after 200 to 1,900 s of it, on the shared steps, which lack any traps or routes that this cycle's add. That deposit may then still be changing, by tenfold or more. What one reactant deposits otherwise is named at about that share, and etching is a net loss of the metal. Such rates assume an endless supply of gas. Self-limited growth needn't be saturated, since the cycle may clear the residues that stop a reactant by itself. A window is where growth is self-limited, the metal's share of the deposit is within 9 at.% of the film's, the precursor doesn't go on depositing with its residues, and no foreign solid is named. One is named only if it's favoured at the end of every dose (in unlimited growth, of the precursor's), among the elements and the incomplete set of compounds, nearly all binary, that were calculated. The face also has to hold over one atom a nm² of each of its foreign elements, even if only in whole ligands, so a solid may be favoured within a window too. Of several, the one that gains most for each of its atoms is named, though another may be more stable. Where the cycles swing, and no solid passes that test in all of them, one that passes it in over half of them is named. All four functionals put every checked deposition from a halide, a carbonyl or RuO4 too far uphill, by about half of its enthalpy's mean size, so a lack of growth, or etching, may be false even where they agree.", "doubt": "With no Hubbard U, rev-vdW-DF2 forms NiO from its elements with a static energy of -1.50 eV, 40% less in size than r²SCAN+rVV10's -2.51, so it may miss an oxide. The precursor's carbon has no sink in the model's main runs, so any that stays shuts the face, and limits the growth by assumption. A lack of deposition by the precursor alone, or a window's upper end, is therefore no sign that it's stable. In the other limit, if its carbon can also become graphite with no barrier, which may be too easy, the precursor alone first goes on depositing at 300 °C in rev-vdW-DF2. Only bare C atoms and chains become graphite, so any other fragments can jam the face, and delay that by over 100 K. NiO leaves as fast as its vapour pressure in the model allows at 550 to 650 °C in RPBE. That rate is an upper bound, and the pressure can be several powers of ten off, so any etching, onset or end of growth there is unsure.", "rev-vdW-DF2": {"°C": [100, 150, 200, 250, 300, 350, 400], "Ni in a cycle": [1.5, 0.7, 1.8, 2.1, 2.1, 2.2, 2.2], "Ni from the precursor alone, with no sink for its carbon": [0, 0, 0, 0, 0, 0, 0], "Ni from the precursor alone, if its residues can form solids, and its carbon graphite, with no barrier": [0, 0, 0, 0, 3.8, 17, 400], "where_the_layer_swings_from_cycle_to_cycle_so_that_the_last_ones'_mean_is_given": "150 °C", "C left in broken ligands by its first dose": [12, 14, 16, 17, 17, 17, 17], "at_50_°C_where_the_cycles_give_no_growth": {"left_on_each_nm2": {"O*": 8.5, "H*": 6.4, "NiO(CH2CHCH2)*": 3.0, "CHCHO*": 0.069}, "most_limiting_step": "H* + O* → OH*, in the dose and purge of H2. Its barrier on the bare face is 1.25 eV. Made ten times faster both ways, it raises the growth a few cycles later from 9.1e-05 to 0.14, the most of 61 tried that pile up no residue. Over the last 20 of 200 more cycles the mean growth is 0.12 with that haste, and 0.00018 without."}}, "r²SCAN+rVV10": {"outcomes": {"50 °C": "no growth of Ni, with solid NiO favoured", "75 °C": "self-limited growth, with solid C favoured", "100 to 650 °C": "self-limited growth"}, "°C": [100, 150, 200, 250, 300, 350, 400], "Ni in a cycle": [1.7, 2.0, 2.1, 2.1, 2.2, 2.2, 2.2], "Ni from the precursor alone, with no sink for its carbon": [0, 0, 0.013, 0, 0, 0, 0], "Ni from the precursor alone, if its residues can form solids, and its carbon graphite, with no barrier": [0, 0, 0.021, 2.8, 9.4, 28, 540], "C left in broken ligands by its first dose": [11, 12, 13, 17, 18, 18, 18], "at_50_°C_where_the_cycles_give_no_growth": {"left_on_each_nm2": {"H*": 18, "O*": 8.1, "NiO(CH2CHCH2)*": 1.3, "Ni(cyclo[CCHCHCHCH])(CH2CHCH2)*": 0.91}, "most_limiting_step": "Ni(CH2CHCH2)(Cp)* + O* → Ni(Cp)* + CH2CHCH2O*, in the dose and purge of Ni(CH2CHCH2)Cp. Its barrier on the bare face is 0.24 eV. Made ten times faster both ways, it raises the growth a few cycles later from 0.005 to 0.041, the most of 36 tried that pile up no residue. Over the last 20 of 200 more cycles the mean growth is 0.056 with that haste, and 0.004 without."}}, "optB88-vdW": {"°C": [100, 150, 200, 250, 300, 350, 400], "Ni in a cycle": [1.1, 1.3, 1.6, 2.0, 2.1, 2.2, 2.1], "Ni from the precursor alone, with no sink for its carbon": [0, 0.0061, 0, 0, 0, 0, 0], "Ni from the precursor alone, if its residues can form solids, and its carbon graphite, with no barrier": [0, 0.0061, 0, 0, 2.7, 14, 260], "C left in broken ligands by its first dose": [12, 13, 16, 16, 17, 17, 17], "at_75_°C_where_the_cycles_give_no_growth": {"left_on_each_nm2": {"O*": 7.7, "NiO(CH2CHCH2)*": 2.9, "H*": 0.095, "Ni(cyclo[CCHCHCHCH])(CH2CHCH2)*": 0.06}, "most_limiting_step": "H* + O* → OH*, in the dose and purge of H2. Its barrier on the bare face is 1.28 eV. Made ten times faster both ways, it raises the growth a few cycles later from 0.012 to 1.3, the most of 48 tried that pile up no residue. Over the last 20 of 200 more cycles the mean growth is 0.53 with that haste, and 0.013 without."}}, "RPBE": {"outcomes": {"50 to 575 °C": "no growth of Ni"}, "°C": [100, 150, 200, 250, 300, 350, 400], "Ni in a cycle": [0, 0, 0, 0, 0, 0, 0], "Ni from the precursor alone, with no sink for its carbon": [0, 0, 0, 0, 0, 0, 0], "Ni from the precursor alone, if its residues can form solids, and its carbon graphite, with no barrier": [0, 0, 0, 0, 0, 0, 0], "C left in broken ligands by its first dose": [0, 0, 0, 0, 0, 0, 0], "at_400_°C_where_the_cycles_give_no_growth": {"left_on_each_nm2": {}, "most_limiting_step": "Ni(CH2CHCH2)(Cp)* → Ni(cyclo[CCHCHCHCH])(CH2CHCH2)* + H*, in the dose and purge of Ni(CH2CHCH2)Cp. Its barrier on the bare face is 0.42 eV. Made ten times faster both ways, it raises the growth a few cycles later from 8.7e-06 to 6.9e-05, the most of 46 tried that pile up no residue. Over the last 20 of 200 more cycles the mean growth is 6.9e-05 with that haste, and 8.7e-06 without."}}, "rev-vdW-DF2, if every adsorbate crowds every other": {"50 °C": "no growth of Ni, with solid NiO favoured", "75 °C": "no growth of Ni, with solid C favoured", "100 °C": "no growth of Ni, with solid NiO favoured", "125 to 250 °C": "self-limited growth, with solid C favoured", "275 to 600 °C": "self-limited growth", "625 to 650 °C": "unlimited growth, with solid C favoured"}}, "one_simulated_cycle": {"about": "Cycle 3 of rev-vdW-DF2's simulation at 300 °C, on each nm². Only the largest amounts are given.", "doses": [{"dose": "Ni(CH2CHCH2)Cp", "gases_given_off_less_taken_up": {"H2(g)": 6.6, "Ni(CH2CHCH2)Cp(g)": -2.1}, "left_after_its_purge": {"CCHCHC*": 2.6, "CCHCCHC*": 0.8, "CHCCHC*": 0.67}}, {"dose": "O2", "gases_given_off_less_taken_up": {"O2(g)": -24, "CO2(g)": 17, "H2O(g)": 3.4, "H2(g)": 0.7}, "left_after_its_purge": {"O*": 9.5}}, {"dose": "H2", "gases_given_off_less_taken_up": {"H2(g)": -9.5, "H2O(g)": 9.5}, "left_after_its_purge": {}}]}, "simulated_window_up_to_400_°C": {"rev-vdW-DF2": "125 and 225 to 400 °C", "r²SCAN+rVV10": "100 to 400 °C", "optB88-vdW": "225 to 400 °C", "RPBE": "none", "agreement": "The functionals disagree on whether there is one.", "rev-vdW-DF2, if every adsorbate crowds every other": "275 to 400 °C", "what the precursor's own deposition leaves of each window if its carbon can also become graphite with no barrier": {"rev-vdW-DF2": "125 and 225 to 275 °C", "r²SCAN+rVV10": "100 to 225 and 275 °C", "optB88-vdW": "225 to 275 °C"}, "caveat": "Within rev-vdW-DF2's window, a long dose of the precursor by itself favours solid C. It might go on decomposing on that solid, which the model can't show, so a real window may end far lower.", "solids_within_a_cycle": "At 300 °C rev-vdW-DF2 favours solid C after Ni(CH2CHCH2)Cp, by 0.96 eV an atom; and NiO after O2, by 0.41 eV an atom. The model keeps such atoms on top, for another dose to remove, so a real film may be less pure, or that solid.", "self-limited growth, without the window's other conditions": {"rev-vdW-DF2": "75 to 400 °C", "r²SCAN+rVV10": "75 to 400 °C", "optB88-vdW": "100 to 400 °C", "RPBE": "none"}}}